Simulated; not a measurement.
{"formula": "Tl2NiPu3O12", "space_group": "C2/m", "property": "band gap", "method": {"name": "HSE06, without phonons or spin–orbit coupling", "program": "dft", "known_error": "We have no test on such magnets, and in our tests on four magnetic dioxides of actinides HSE06 missed the measured gap by 0.3 eV on average."}, "notes": ["Spin–orbit coupling, which is left out, splits a partly filled f shell, and may change this gap markedly.", "Coordinates of k are in the reciprocal axes of the conventional cell.", "The remaining notes are on the crystal's structure and ground state.", "A partly filled 5f shell has several states in r²SCAN, and a calculation can end in one that is up to 0.1 eV per atom above the lowest, with another gap and another ranking of the magnetic orders. An order of the 5f electrons can distort a crystal far more here than it really does: in our tests it strained a cubic one by 3.5%.", "r²SCAN puts the filled 5f levels of plutonium too high and the empty ones too low, so the real gap may be much wider than r²SCAN's, as it was by 1.5 to 2 eV in our tests of three dioxides.", "r²SCAN can choose the wrong magnetic order, or give one to a crystal that really has none."], "caution": "The crystal's structure or ground state is in some doubt; see the notes after the results.", "values": {"band_gap_eV": 2.13, "gap_type": "direct", "valence_top_at": "zone-boundary point k = (0, 0, 0.5)", "conduction_bottom_at": "zone-boundary point k = (0, 0, 0.5)", "least_direct_gap_eV": 2.13, "band_gap_with_spin_orbit_eV": null}, "structure": {"cell": {"a": 12.33, "b": 7.836, "c": 7.199, "beta": 120.19}, "sites": [["Tl", "4i", 0.3397, 0, 0.52], ["Ni", "2a", 0, 0, 0], ["Pu", "2c", 0, 0, 0.5], ["Pu", "4e", 0.25, 0.25, 0], ["O", "4i", 0.0631, 0, 0.315], ["O", "4i", 0.3198, 0, 0.0698], ["O", "8j", 0.1248, 0.1818, 0.0553], ["O", "8j", 0.1356, 0.2007, 0.6775]], "relaxed_in": "r²SCAN", "starting_structure": "a calculated one from the Alexandria database"}, "ground_state": {"method": "r²SCAN", "program": "dft", "energy_above_hull_meV_per_atom": 130, "band_gap_eV": 0.75, "band_gap_with_spin_orbit_eV": 0.58, "magnetic_order": "ferromagnetic"}, "notes_on_the_results": {"notes": ["Both edges belong to the majority spin.", "HSE06 with spin–orbit coupling isn't set up here for magnets. The change that the coupling makes in r²SCAN would leave a gap of 1.96 eV, but what it does to this partly filled shell there needn't hold in HSE06.", "The remaining notes are on the crystal's structure and ground state.", "The crystal's relaxation began in space group R-3m with 18 atoms in the primitive cell, and didn't keep that symmetry.", "The ground state's moments on plutonium are the spins alone, without the orbital moments that spin–orbit coupling brings. The real moments on plutonium, and their order, may be quite different, or they may vanish."]}, "run_times": {"this_property": ["HSE06 single point with band energies, 2 runs (18 atoms, 3×3×3 k-mesh, bands at 5 k-points, spin-polarised): 6.1 to 13 min each on 16 vCPUs.", "PBEsol+U single point, 2 runs (18 atoms, 2×2×2 k-mesh, spin-polarised): 21 to 29 s each on 4 vCPUs (Intel Xeon).", "PBEsol+U search for the lowest filling of the orbitals (18 atoms, 2×2×2 k-mesh, spin-polarised, light settings): 2.1 min on 4 vCPUs (Intel Xeon).", "Together these used 5.4 vCPU-hours."]}}